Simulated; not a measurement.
{"formula": "Fe6SiB2", "space_group": "Immm", "property": "magnetic moments under pressure", "method": {"name": "r²SCAN, from cells of slightly less and more volume with the shape and atoms relaxed, at 0 K", "program": "dft", "known_error": "In our tests of r²SCAN on three strongly magnetic metals, the net moment's fall with pressure was within 12% of the measured one in two of them, but three times too small in YFe₂, and in 29 crystals whose d ln m/d ln V was 1 or more, another meta-GGA found no magnetic order in half, and typically differed by a factor of two in the rest."}, "notes": ["The remaining notes are on the crystal's structure and ground state.", "r²SCAN puts the magnetic metals Cr, Fe and Co too low in energy beside many of their compounds, so one that has been made can seem unstable, most of all where that element is among its competing phases.", "r²SCAN can give a metal moments that are too large, or that the real one lacks, and can choose the wrong order."], "caution": "Some of these results are doubtful; see the notes after them.", "values": {"log_moment_slope_with_log_volume": 1.21, "hydrostatic_bulk_modulus_GPa": 182}, "structure": {"cell": {"a": 6.641, "b": 6.911, "c": 7.832}, "sites": [["Fe", "8l", 0, 0.212, 0.2473], ["Fe", "8m", 0.3003, 0, 0.3233], ["Fe", "8n", 0.2893, 0.1949, 0], ["Si", "2a", 0, 0, 0], ["Si", "2c", 0.5, 0.5, 0], ["B", "4g", 0, 0.357, 0], ["B", "4j", 0.5, 0, 0.1146]], "relaxed_in": "r²SCAN", "starting_structure": "a calculated one from the Alexandria database"}, "ground_state": {"method": "r²SCAN", "program": "dft", "energy_above_hull_meV_per_atom": 73, "magnetic_order": "ferromagnetic"}, "notes_on_the_results": {"notes": ["With 2% less and more volume (steps of 0.02 in ln V), and the shape and atoms relaxed, in the same magnetic order, the pressure changes by +3.76 and −3.51 GPa, which is a bulk modulus of 182 GPa. Each 1% of volume changes a by 0.27%, b by 0.40% and c by 0.33%.", "The integral of the spin density's size, which is 1.74 μB per atom, changes by −2.52% when squeezed and by +2.31% when stretched, so d ln m/d ln V is 1.21. The net moment changes by −0.362 and +0.333 μB per formula unit.", "Its elastic constants didn't settle whether the structure is mechanically stable, and these results are for it with its symmetry kept."]}, "run_times": {"this_property": ["r²SCAN relaxation in a fixed cell, 8 runs (18 atoms, 8×8×8 k-mesh, spin-polarised): from 40 s (2 steps) to 87 s (5 steps) on 16 vCPUs (AMD EPYC), summing to 7.7 min."]}}